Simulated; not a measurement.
{"fragment": "SiH2OC(CH3)(CHC(CH3)(O))", "formula": "SiC5H9O2", "face": "Mo(110)", "about": "Part of a network of reactions for the thermal atomic layer deposition of Mo on itself. The slab was cut from the crystal at rev-vdW-DF2's lattice (a = 3.149 Å), and is 6.7 Å thick, with its lowest 50% of atoms held. In rev-vdW-DF2's tests of this slab with Cl, CO and an adatom, a finer k-mesh than the energies' moved an energy of adsorption by up to 0.03 eV (1.5%), a wider cell (where the site was the same) by 0.02 eV (0.8%), and more held layers by 0.02 eV (0.9%), where the percentages are of those energies' mean size. ", "method": "Plane-wave PAW DFT. rev-vdW-DF2 made the structures and vibrations, from starts that learned potentials proposed, and r²SCAN+rVV10, optB88-vdW and RPBE are single points on those structures. optB88-vdW is close kin to rev-vdW-DF2, so their agreement shows little, and RPBE has no dispersion, so it binds large fragments too weakly. A star marks what is adsorbed. Each fragment is alone in its cell on a clean face, where a film that grows is crowded and rough. Energies are electronic, with no zero-point energy unless they say so. The slab is Mo64, with its lowest 32 atoms held, in a cell of 1.12 nm² by 25 Å, with a dipole correction. Its k-mesh is 2×2 shifted for structures and 3×3 for energies, which are extrapolated from a Gaussian smearing of 0.2 eV. Each energy had a search for lower electronic states. rev-vdW-DF2's also tested for a magnet, and the other methods have spin only where it found one. Free molecules and solids were relaxed in rev-vdW-DF2 too, in cells and meshes of their own, and each method has one cutoff for them and the slab. Atoms count as bonded within 1.22 times the sum of their covalent radii plus 0.1 Å, and hollows of different stacking aren't told apart. Wavenumbers are with the slab held still, so by the reduced mass the stretch of a bond to one of its atoms is too low, by up to about half where that atom is much the lighter.", "search": "The learned potential PET-MAD relaxed 112 starts, which were made by docking it at random sites. It then tried 96 changes to the lowest. Another learned potential relaxed 144 more starts. DFT relaxed 5 of the proposed structures.", "known_errors": ["Against 9 binding energies of H, O and small molecules on Ru, Rh and Ir, derived from measurements, the mean absolute error was 0.33 eV (29% of the mean size) in rev-vdW-DF2, 0.49 (43%) in r²SCAN+rVV10, 0.33 (29%) in optB88-vdW and 0.29 (25%) in RPBE. In rev-vdW-DF2, all of them were too strong. RPBE's error is mostly that of NH₃ and two alkanes, which it binds too weakly or not at all. In rev-vdW-DF2, 7 differences between them of over 0.2 eV (0.61 on average) were 25% off, and 100% had the right sign. So rev-vdW-DF2 missed our pass mark (0.2 eV and 25%, with differences under 50% off and 85% right in sign). Trends between faces are barely tested. No measured case had a halogen, a precursor or a large ligand, or was on Mo or a compound.", "A random 75 early fragments were searched again, about three times as hard and from another seed. In rev-vdW-DF2 that found a state over 0.1 eV lower (3% of a mean formation energy) in 6 of them, by at most 0.8 eV. The larger ones among them had had about 50 to 65 starts on PET-MAD, where later ones have 112."], "first_starts_that_became_something_else_on_PET-MAD": {"SiHOC(CH3)(CHC(CH3)(O))* + H*": 13, "SiOC(CH3)(CHC(CH3)(O))* + 2 H*": 12, "cyclo[C(CH3)(CHC(CH3)(O))OSiH2]*": 9, "acac* + SiH2*": 6, "others": 12}, "formation_energy_eV": {"reaction": "5 CH4(g) + 2 H2O(g) + SiH4(g) → SiH2OC(CH3)(CHC(CH3)(O))* + 9.5 H2(g)", "rev-vdW-DF2": 1.03, "r²SCAN+rVV10": 1.3, "optB88-vdW": 1.05, "RPBE": 4.18, "range": "3.15 eV, 167% of their mean size (0.27 eV without RPBE)", "signs": "agree"}, "in_rev-vdW-DF2": {"bonded": "C to 1 Mo (×2); O to 2 Mo (×2); C to 2 Mo; Si to 3 Mo; H to 1 Mo", "bonds_to_the_slab_Å": {"C5–Mo(s)": [2.22], "O6–Mo(s)": [2.11, 2.17], "C7–Mo(s)": [2.44, 2.5], "C9–Mo(s)": [2.24], "O14–Mo(s)": [2.21, 2.26], "Si15–Mo(s)": [2.55, 2.55, 2.69], "H16–Mo(s)": [1.89]}, "own_bonds_Å": {"C1–C5": 1.51, "C5–O6": 1.41, "C5–C7": 1.47, "C7–C9": 1.48, "C9–C10": 1.51, "C9–O14": 1.47, "O14–Si15": 1.89, "Si15–H16": 1.67, "Si15–H17": 1.5}, "bader_charge_e": -1.78, "bader_charges_e": {"C1": 0.04, "C5": 0.3, "O6": -1.08, "C7": -0.25, "C9": 0.16, "C10": 0.03, "O14": -1.24, "Si15": 1.35}, "work_function_eV": {"clean": 4.84, "with_it": 4.12}, "d_band_centre_of_the_bonded_atoms_when_clean_eV": -0.21, "largest_move_of_a_slab_atom_Å": 0.18, "wavenumbers_cm-1": "103 123 144 145 184 200 209 219 241 256 273 282 315 354 382 405 454 485 523 536 570 622 675 724 765 840 886 968 996 1009 1033 1100 1155 1188 1196 1338 1346 1349 1398 1405 1417 1425 1426 2102 2892 2903 2949 2971 3011 3020 3026", "poses_and_their_eV_above_it_on_the_structures_mesh": [["C to 1 Mo (×2); O to 3 Mo; C to 3 Mo; H to 1 Mo (×2); O to 1 Mo; Si to 3 Mo", -0.01], ["C to 1 Mo (×2); O to 2 Mo (×2); C to 2 Mo; Si to 3 Mo; H to 1 Mo", 0.0], ["C to 2 Mo (×3); O to 3 Mo; O to 2 Mo; Si to 3 Mo; H to 1 Mo", 0.0], ["C to 1 Mo (×2); O to 2 Mo; C to 2 Mo; Si to 3 Mo; H to 1 Mo", 0.38]], "structure_Å": "C1 0.00 0.00 3.20; H2 0.97 0.47 3.42; H3 -0.62 -0.01 4.12; H4 0.18 -1.04 2.89; C5 -0.72 0.75 2.10; O6 -1.88 0.09 1.65; C7 -0.74 2.22 2.13; H8 0.08 2.61 2.74; C9 -1.87 3.17 2.08; C10 -2.02 4.12 3.24; H11 -1.07 4.66 3.40; H12 -2.28 3.58 4.17; H13 -2.79 4.88 3.03; O14 -3.15 2.51 1.77; Si15 -5.03 2.63 2.01; H16 -5.09 0.96 1.86; H17 -5.08 2.73 3.50; Mo(s) 0.16 1.19 0.11; Mo(s) -1.73 -1.40 0.08; Mo(s) -2.77 1.11 0.03; Mo(s) -0.90 3.70 0.12; Mo(s) -3.63 3.73 -0.02; Mo(s) -5.46 1.08 0.02; Mo(s) -6.31 3.74 0.10"}, "run_times": ["a search for a fragment's poses with the learned potential PET-MAD (81 atoms): 450 s on 16 vCPUs (AMD EPYC).", "relaxations with a learned potential, and not DFT (81 atoms): 21 s on one shared H100.", "rev-vdW-DF2 relaxation of a slab, 6 runs (64 to 81 atoms): 29 to 269 s each on 16 vCPUs (AMD EPYC, Intel Xeon).", "rev-vdW-DF2 single point on a slab, with a search for lower electronic states, 4 runs (64 to 81 atoms): 20 to 297 s each on 16 vCPUs (AMD EPYC).", "r²SCAN+rVV10 single point on a slab, with a search for lower electronic states, 2 runs (64 to 81 atoms): 142 to 166 s each on 16 vCPUs (AMD EPYC).", "optB88-vdW single point on a slab, with a search for lower electronic states, 2 runs (64 to 81 atoms): 41 to 56 s each on 16 vCPUs (AMD EPYC).", "RPBE single point on a slab, with a search for lower electronic states, 2 runs (64 to 81 atoms): 45 to 53 s each on 16 vCPUs (AMD EPYC).", "rev-vdW-DF2 force constants of an adsorbate by finite differences in the DFT code, 3 runs (81 atoms): 607 to 2,796 s each on 16 vCPUs (AMD EPYC, Intel Xeon)."]}